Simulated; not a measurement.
{"formula": "BP3N6", "space_group": "P2_1/c", "property": "relaxed structure and formation energy", "method": {"name": "r²SCAN", "program": "dft", "known_error": "On compounds other than oxides and halides in our tests, it missed measured formation enthalpies by 0.06 eV per atom and volumes by 1.6% on average. Its competing phases and elements may have used any of our builds. Put on one zero, their energies agreed within 0.13 meV per atom in nine of ten, but about one magnetic run in fifty ended in another state."}, "notes": ["A learned potential took the relaxation's first steps, and DFT finished it. No distortion of lower symmetry was looked for, except any that an order of spins or orbitals brings, so the crystal may be unstable against one.", "The hull is built from a list of measured and predicted phases of these elements, in the same method. Most of those were relaxed by a learned potential and then loosely by DFT, which in a few left the potential's cell as it was.", "A label such as P1 counts that element's sites, in the structure's order.", "Our list of phases has no other structure of this formula, so none was compared.", "The gap in r²SCAN is typically 20 to 30% too narrow, by our tests."], "structure": {"cell": {"a": 5.045, "b": 4.551, "c": 17.39, "beta": 106.4}, "sites": [["B", "4e", 0.2147, 0.0911, 0.3766], ["P", "4e", 0.0441, 0.0947, 0.2058], ["P", "4e", 0.2157, 0.6133, 0.036], ["P", "4e", 0.4602, 0.0888, 0.1181], ["N", "4e", 0.0548, 0.5543, 0.7946], ["N", "4e", 0.0757, 0.0154, 0.443], ["N", "4e", 0.2255, 0.068, 0.8578], ["N", "4e", 0.2878, 0.5559, 0.5372], ["N", "4e", 0.3298, 0.0498, 0.1902], ["N", "4e", 0.4909, 0.0566, 0.5947]], "relaxed_in": "r²SCAN", "before_relaxation": {"source": "a calculated one from the Open Quantum Materials Database", "space_group": "P2_1/c", "cell": {"a": 5.039, "b": 4.539, "c": 17.351, "beta": 106.43}, "sites": [["B", "4e", 0.2137, 0.0929, 0.3766], ["P", "4e", 0.0464, 0.0954, 0.2059], ["P", "4e", 0.2157, 0.6161, 0.0358], ["P", "4e", 0.4612, 0.0908, 0.1182], ["N", "4e", 0.0529, 0.5521, 0.7948], ["N", "4e", 0.0749, 0.015, 0.4427], ["N", "4e", 0.2236, 0.0665, 0.8585], ["N", "4e", 0.2862, 0.5503, 0.5361], ["N", "4e", 0.3351, 0.0476, 0.1915], ["N", "4e", 0.4917, 0.053, 0.595]]}}, "values": {"formation_energy_eV_per_atom": -0.602, "energy_above_hull_meV_per_atom": 11, "cohesive_energy_eV_per_atom": 5.11, "band_gap_eV": 5.06, "gap_is_direct": false, "least_direct_gap_eV": 5.08, "density_g_per_cm3": 3.26, "volume_Å3_per_atom": 9.57, "magnetic_order": "none", "dimensions_of_bonding": 3, "is_polar": false, "nearest_neighbours_Å": {"B–N": 1.55, "P–N": 1.55}, "neighbours": {"B": "4 N at 1.55 to 1.59 Å", "P1, P2 and P3": "4 N at 1.55 to 1.68 Å", "N1, N2, N3 and N6": "1 B at 1.55 to 1.59 Å and 2 P at 1.66 to 1.68 Å", "N4 and N5": "2 P at 1.55 to 1.58 Å (119 to 138° apart)"}, "lowest_mixture_of_other_formulas": [{"formula": "P3N5", "space_group": "C2/c", "share_of_atoms": 0.8, "formation_energy_eV_per_atom": -0.421, "structure_is_from": "the Materials Project"}, {"formula": "BN", "space_group": "P6_3/mmc", "share_of_atoms": 0.2, "formation_energy_eV_per_atom": -1.379, "structure_is_from": "the Materials Project"}], "energy_above_that_mixture_meV_per_atom": 11}, "notes_on_the_results": {"notes": ["Through its 4 N, B shares corners with 8 P. Through its 4 N, P1 shares corners with 3 B and 4 P (P–N–P 117 to 138°). Through its 4 N, P2 shares an edge with 1 P, and corners with 3 B and 2 P (P–N–P 118 to 119°). Through its 4 N, P3 shares corners with 2 B and 4 P (P–N–P 118 to 138°).", "The formation energy is relative to α-rhombohedral B, black P (measured enthalpies usually start from red P or else from white P, which lies higher) and N₂ molecules.", "No moments survive from a start with parallel spins.", "The band gap is indirect, from the zone-boundary point k = (0, 0.5, 0.5) to a point near k = (0, 0.33, 0). At their nearest, the two edges' k-points lie 0.30 Å⁻¹ apart. The least direct gap lies at a point near k = (0.1, 0.43, −0.52). Here k is in the reciprocal axes of the conventional cell."]}, "run_times": {"relaxation_and_ground_state": ["The learned potential PET-MAD, first guess at the structure, which DFT may not use (40 atoms): 17 s on 4 vCPUs (Intel Xeon).", "r²SCAN single point, 2 runs (40 atoms): 8 s (24 k-points, spin-polarised) and 14 s (112 k-points) on 16 vCPUs (AMD EPYC).", "r²SCAN relaxation (40 atoms, 24 k-points, 5 steps): 8 s on 16 vCPUs (AMD EPYC).", "r²SCAN single point with band energies, 4 runs (40 atoms, 24 k-points): from 10 s (bands at 30 k-points) to 18 s (bands at 69 k-points) on 16 vCPUs (AMD EPYC), summing to 53 s.", "Together these used 23 vCPU-minutes."]}}